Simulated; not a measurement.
{"formula": "HfMn2", "space_group": "P6_3/mmc", "property": "relaxed structure and ground state", "method": {"name": "revPBE", "program": "dft", "in_general": "The crystal is relaxed with density functional theory in a plane-wave PAW code, using revPBE, a GGA functional, with spin. DFT starts from a learned potential's guess (PET-MAD or PET-OMat) where that lies near the starting structure, and from the starting structure too where the guess goes far. A few collinear magnetic orders are tried wherever a moment survives, and the relaxation keeps the starting symmetry unless such an order lowers it. All this is at 0 K, for perfectly ordered crystals, without zero-point energy, spin–orbit coupling, a Hubbard U or long-range dispersion forces."}, "structure": {"cell": {"a": 4.97, "c": 8.189}, "sites": [["Hf", "4f", "1/3", "2/3", 0.0639], ["Mn", "2a", 0, 0, 0], ["Mn", "6h", 0.8299, 0.6598, 0.25]], "relaxed_in": "revPBE", "starting_structure": "a measured one from the Crystallography Open Database", "before_relaxation": {"space_group": "P6_3/mmc", "cell": {"a": 4.995, "c": 8.213}, "sites": [["Hf", "4f", "1/3", "2/3", 0.063], ["Mn", "2a", 0, 0, 0], ["Mn", "6h", 0.833, 0.666, 0.25]]}}, "values": {"volume_Å3_per_atom": 14.6, "density_g_per_cm3": 10.93, "formation_energy_eV_per_atom": -0.239, "band_gap_eV": 0.0, "magnetic_order": "antiferromagnetic", "net_spin_moment_μB_per_formula_unit": 0.0, "largest_atomic_spin_moment_μB": 1.47}, "measured": ["Measured at an unlisted temperature: a = 4.995 Å and c = 8.213 Å (Wernick and Haszko, Journal of Physics and Chemistry of Solids 18, 207, 1961; COD 1523075). The relaxed volume is 1.3% smaller. In the measured cell, the relaxed fractional coordinates put every atom within 0.03 Å of its measured place."], "notes_on_the_results": {"notes": ["Relaxed HfMn₂: space group P6_3/mmc, 12 atoms in the primitive cell, 14.60 Å³ per atom, 10.93 g/cm³", "Neighbours: Hf has 12 Mn (9 at 2.92 and 3 at 2.93 Å) and 4 Hf at 3.05 Å. Mn1 has 6 Mn at 2.52 Å and 6 Hf at 2.92 Å [icosahedron]. Mn2 has 6 Mn (2 at 2.43, 2 at 2.52 and 2 at 2.54 Å) and 6 Hf (4 at 2.92 and 2 at 2.93 Å) [icosahedron].", "Formation energy: −0.239 eV per atom, from hcp Hf (space group P6_3/mmc) and α-Mn (space group I-43m, taken as ferrimagnetic, unlike the real metal).", "Magnetism: antiferromagnetic, with no net moment. Spins are opposed in 2/3 of the Mn2–Mn2 pairs at 2.43 Å and in half of the Mn1–Mn2 pairs at 2.52 Å. The moments within atomic spheres, whose radii are about 0.4 of each atom's shortest bond and so grow with it, are Mn1 ±1.47; Mn2 ±1.42 and ±1.16 μB.", "This is the lowest state found from 32 collinear starts. On the structure relaxed from parallel spins, rougher runs with fewer k-points give the states these energies in meV per Mn, by the share of pairs that are opposed: parallel (0.6 to 1.3 μB on Mn), 0; this order (2/3 of Mn2–Mn2 at 2.40 Å, half of Mn1–Mn2 at 2.52 Å and all of Mn1–Mn1 at 4.11 Å), +1.4; 2/3 of Mn2–Mn2 at 2.40 Å, none of Mn1–Mn2 at 2.52 Å and none of Mn1–Mn1 at 4.11 Å (0.2 to 1.3 μB on Mn), +10.0. With each relaxed and with the full k-points, this state lies 6.2 meV per Mn below parallel spins. The list leaves out further states, from +10.9 up.", "This order strains the crystal by up to 1.2% and shifts atoms by up to 0.03 Å, which is averaged out in the structure above.", "Band gap (revPBE): none, so it is a metal. The density of states at the Fermi level, averaged over about 0.1 eV, is 1.03 per eV per atom."]}, "run_times": {"this_calculation": ["revPBE single point, 12 runs (12 atoms): from 7 s (75 k-points, spin-polarised) to 2.1 min (600 k-points, spin-polarised) on 4 vCPUs, summing to 7.7 min.", "revPBE single point, 10 runs (spin-polarised): from 13 s (24 atoms, 120 k-points, light settings) to 72 s (12 atoms, 245 k-points, light settings) on 16 vCPUs, summing to 7.0 min.", "revPBE relaxation, 5 runs (spin-polarised): from 19 s (12 atoms, 320 k-points, 6 steps) to 5.9 min (24 atoms, 128 k-points, 11 steps) on 16 vCPUs (Intel Xeon), summing to 11 min.", "revPBE single point, 10 runs (12 atoms, spin-polarised, light settings): from 25 s (196 k-points) to 4.3 min (245 k-points) on 4 vCPUs, summing to 18 min.", "revPBE single point, 13 runs (spin-polarised, light settings): from 34 s (12 atoms, 245 k-points) to 13 min (24 atoms, 120 k-points) on 16 vCPUs, summing to 51 min.", "revPBE single point, with its SCF unconverged (12 atoms, 245 k-points, spin-polarised, light settings): 20 min on 4 vCPUs (Intel Xeon).", "revPBE relaxation (12 atoms, 245 k-points, spin-polarised, 12 steps): 3.9 min on 16 vCPUs (Intel Xeon).", "revPBE single point with band energies (24 atoms, 300 k-points, bands at 137 k-points, spin-polarised): 6.5 min on 16 vCPUs (Intel Xeon).", "Together these used 24 vCPU-hours."]}}